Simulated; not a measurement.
{"film": "amorphous In–Ga–Zn oxide (In:Ga:Zn = 1:1:4)", "defect": "one added O", "series": "Added O atoms in amorphous In–Ga–Zn oxide (In:Ga:Zn = 1:1:4), from site to site", "method": "Plane-wave PAW DFT in our DFT code, at the one k-point (¼, ¼, ¼) and at the film's own fixed lattice. r²SCAN found the structures, with the middle of a smooth cutoff at 330 eV in the searches and then at 540 eV. HSE06, DD-PBE0 and HISS are single points at those structures, at 510 eV. DD-PBE0 has 1/ε∞ = 0.272 of exact exchange, by the film's calculated ε∞, and HISS is a double range-separated hybrid. An even number of electrons was relaxed without spin, and then tested for a lower magnetic state in r²SCAN, but in the hybrids only at a peroxide's saddles with a narrow gap. \"HSE06, relaxed\" is no single point, but has each structure converged again in HSE06. At each charge DFT relaxed starting structures about the site. Where a first round of those gave a form of the wanted sort, with an even number of electrons, a learned potential proposed more. The lowest form of that sort was taken, which needn't be the lowest in the cell. Where hops were searched, it then settled, step by step, into any lower minimum that it reaches with its charge kept, either over less than 0.2 eV or, if that minimum is no hop away, by a way no higher than its lowest hop. The film wasn't annealed about it. At −2 the added O is an oxide ion like the rest, and is taken to be the one that is left over when all O are matched to the perfect film's sites by the least movement. At 0 two O are bonded, as a peroxide. The first starts lay within about 3.5 Å of the chosen O, and were followed wherever they relaxed to. The charge −1, which has one hole within 4.2 Å of the added O, was searched from their forms. A single hole counts as trapped if two atoms have at least 0.45 of its spin in r²SCAN, by Hirshfeld's moments. r²SCAN tends to spread a hole, and to distort the film too little about it. It may find none where a hybrid would, and the hybrids' single points may bind one too weakly. That, or a missed form, would make the correlation energy U too low. So a hole was also relaxed in HSE06 directly, with the metals pushed back from one O near the defect, and the spin set there. It began from r²SCAN's lowest minimum, or from the form with no hole, and r²SCAN's starts may include its result. In \"HSE06, relaxed\", levels and comparisons between sites take the lower of the two forms, unless that hole went over 4.2 Å away. Where it's over 0.1 eV the lower, those comparisons leave out the other methods' values that involve this charge, as a film's means always do. They leave out those values in every method where HSE06's hole didn't stay at the defect, and r²SCAN's lies over 0.2 eV above one that spread or went elsewhere. A formation energy has the Fermi level at the same method's conduction edge, counts O from ½O₂ at rest, and has Kumagai and Oba's correction for a charge's images. A level (q/q′) is the Fermi level at which those charges' lowest forms tie. Unless they say otherwise, levels are counted from the same method's conduction edge in the perfect cell, with its atoms at rest, so a positive one is in the band. The valence edge is that cell's highest filled level, and a level under it means that the holes would rather be in the band. Two charges' forms may lie at different places, and what is calculated from both then includes the energy of that move. The edges are from a 2×2×2 mesh through Γ. Electrons that spread over more than a quarter of the atoms are the band's, and give no value. Atoms' charges and spins, lengths and harmonic wavenumbers are r²SCAN's, the last with all but the defect's own atoms held. A free energy adds the ideal gases, those atoms' modes and an O₂'s spin states, less the chosen O's three modes for each O of the film that those atoms include or replace, and no other change in the film's vibrations or edges. To see whether the glass itself had relaxed, each of r²SCAN's forms was undone and relaxed, which can miss a gain. A form one hop away wasn't, and may include one. It's the end of a hop that was recorded, and others may end lower. In, Ga and Zn count as bonded to O, F or N within 2.65, 2.35 and 2.5 Å, and to Cl within 0.35 more. Two anions are bonded within 2.1 Å, or 2.3 with Cl. A metal's count of O leaves out an added O₂. Its bond to O is broken or made if it passes that length by 0.15 Å on both sides. Coordinates are in Å from the middle of the defect's anions, or from the O that has most of a lone hole, as are a form's distances to the chosen site and to other forms. The film's change leaves out any atom that is added or taken out, with its bonds.", "film's_making": "The film is modelled by 6 cubic, periodic and stoichiometric cells of 156 atoms, with no surface and no hydrogen of their own. A learned potential cooled each from a melt, at 10 K/ps from 1,900 to 700 K, at no pressure. 2 more of this film's cells were dropped for beginning to crystallise. r²SCAN relaxed the cells to zero pressure, though a cube keeps a shear stress of about 1 GPa, and aged them: it put a vacancy (neutral, and +2) or a proton at each O, or a hydride beside each metal atom, relaxed, undid that and relaxed again, and kept any form that was over 0.04 eV lower with no O–O or metal–metal bond. A wider search can still find lower ones. A sputtered or ALD film isn't made so, and its structure may differ.", "known_errors": "At 30 sites of ten such defects in three compositions, r²SCAN's search was repeated with up to twice the starts and other random shakes. Of their 55 forms, 51 kept their energy within 0.05 eV. The other four differed by 0.3 to 0.5 eV (20 to 35% of r²SCAN's mean gap), two each way, so a search can miss a lower form. In cells four times as large, relaxed again in r²SCAN at the lower cutoff and with no new search, 55 formation energies moved by 0.13 eV, and 39 levels by 0.12 (root mean squares; both about 9% of that gap). Those of charged added O, of two holes and of two trapped electrons moved by up to 0.5. At the same structures, 16 r²SCAN levels differed in VASP by 0.04 eV, and 47 formation energies by 0.08 (root mean squares; 3 and 6% of that gap). From each method's conduction edge, 27 two-electron levels of added O, and of N, F or Cl in an O's place, lay on average 0.60 eV higher in r²SCAN than in the RPA with G₀W₀'s edge, and 0.42 higher in HSE06 (20 and 14% of G₀W₀'s gap). DD-PBE0's and HISS's differed from the RPA's by 2 and 4% of it (root mean squares).", "lab_check": "No energy or level of this defect in an amorphous film was compared with a measurement, so those and their trends with composition are unchecked. We found no sound measured energy of a peroxide of In, Ga or Zn. In crystals, the enthalpies of making Li₂O₂, SrO₂ and BaO₂ from their metals' oxides and O₂ were compared with measured ones, at 298 K and with r²SCAN's harmonic modes. HSE06's were too high by 0.29 eV for each added O (a root mean square; 49% of their size), which misses our bar of 0.2 eV, DD-PBE0's by 49%, HISS's by 41% and r²SCAN's by 27%. HSE06's changes between metals were off by 17% of the measured changes, within our bar of 50%. HSE06's gap of amorphous InGaZnO₄ is 21% under measured ones, and DD-PBE0's and HISS's are 8 to 9% over.", "cell": {"atoms": "In12 Ga12 Zn48 O84", "side_Å": 12.46, "film's_density_g/cm³": 5.7}, "site": "cell 3, site 145, an O that was chosen at random, apart from its cell's others", "cell's_gap_eV": {"r²SCAN": 1.22, "HSE06": 2.38, "DD-PBE0": 3.29, "HISS": 3.27, "HSE06, relaxed": 2.44}, "calculated_static_permittivity_in_the_correction": 12.2, "charges": [{"charge": "0", "starting_structures": "45", "it_is": "a peroxide ion", "bonds": ["O–O at 1.478 Å"], "its_anions": [{"atom": "O", "its_metals_(and_how_many_O_each_has)": "Zn at 2.03 Å (4 O), Zn at 2.10 Å (4 O), Zn at 2.11 Å (4 O)", "Bader_charge_e": -0.72}, {"atom": "O", "its_metals_(and_how_many_O_each_has)": "Zn at 1.96 Å (4 O), In at 2.26 Å (6 O)", "Bader_charge_e": -0.69}], "from_the_chosen_site_Å": 3.25, "film's_change": {"furthest_move": "Zn by 0.54 Å", "move_over_0.5_Å": "1 Zn", "bonds_broken": "2 Zn–O", "bonds_made": "1 Zn–O"}, "atoms_within_3.5_Å_xyz": "O -0.14 0.72 0.08; O 0.14 -0.72 -0.08; Zn 2.03 -1.13 -0.38; Zn -2.07 1.18 -0.34; Zn 0.37 1.74 -1.69; Zn 0.32 1.53 1.96; In -1.63 -2.03 -0.59; O -2.25 -1.26 1.32; O -2.58 -0.27 -1.63; Zn -1.01 -0.59 2.95; O -1.29 2.77 -1.16; O 0.89 0.04 3.15; O -0.20 0.70 -3.19; Zn 0.80 -2.90 1.50; O -0.10 -3.44 -0.19", "its_own_atoms'_wavenumbers_cm⁻¹": [877, 499, 395, 334, 290, 189], "formation_energy_eV": {"r²SCAN": 0.51, "HSE06": 0.69, "DD-PBE0": 0.67, "HISS": 0.58, "HSE06, relaxed": 0.68}, "to_add_for_a_free_energy_eV": {"against": "0.2 bar of O₂"}}, {"charge": "−1", "starting_structures": "8, of which 4 spread the hole over many atoms", "its_anions": [{"atom": "O", "its_metals_(and_how_many_O_each_has)": "Zn at 1.96 Å (5 O), Zn at 2.07 Å (5 O), In at 2.14 Å (6 O)", "Bader_charge_e": -0.99, "spin": 0.53}], "atoms_with_at_least_0.1_of_the_hole's_spin": [{"atom": "O", "its_metals_(and_how_many_O_each_has)": "Zn at 1.96 Å (5 O), Zn at 2.07 Å (5 O), In at 2.14 Å (6 O)", "Bader_charge_e": -0.99, "spin": 0.53, "is_the_defect's_own_atom": true}, {"atom": "O", "its_metals_(and_how_many_O_each_has)": "Zn at 2.03 Å (4 O), Zn at 2.10 Å (5 O), In at 2.15 Å (6 O), In at 2.25 Å (5 O)", "Bader_charge_e": -1.23, "spin": 0.14, "from_the_first_Å": 2.52, "is_the_defect's_own_atom": false}, {"atom": "O", "its_metals_(and_how_many_O_each_has)": "Ga at 1.90 Å (4 O), Zn at 2.02 Å (4 O), Zn at 2.05 Å (5 O), In at 2.31 Å (6 O)", "Bader_charge_e": -1.24, "spin": 0.1, "from_the_first_Å": 2.57, "is_the_defect's_own_atom": false}], "from_the_chosen_site_Å": 5.25, "film's_change": {"furthest_move": "O by 0.31 Å"}, "atoms_within_3.5_Å_xyz": "O 0.00 0.00 0.00; Zn 0.70 -0.37 1.79; Zn -1.36 1.49 0.47; In 0.86 -1.60 -1.14; O 0.64 -2.27 0.89; O -0.49 2.20 -1.24; O -0.67 1.11 2.28; Ga -0.88 0.84 -2.51; O 0.27 -0.57 -2.80; O 2.91 -0.37 -0.81; O -2.48 0.07 -2.22; Zn 1.46 2.67 -1.41; O -3.25 0.74 0.57; O -1.12 -2.92 -1.34; Ga 3.33 0.69 0.63; O 2.69 -0.06 2.20; O 2.60 2.33 0.23", "formation_energy_eV": {"r²SCAN": 0.09, "HSE06": 0.38, "DD-PBE0": -0.02, "HISS": -0.09, "HSE06, relaxed": 0.3}, "of_which_the_images'_correction_in_r²SCAN_eV": 0.13, "the_hole_as_it_relaxed_in_HSE06_directly,_with_that_method's_lengths_and_spins": {"its_anions": [{"atom": "O", "its_metals_(and_how_many_O_each_has)": "Zn at 2.02 Å (5 O), Zn at 2.14 Å (5 O), In at 2.16 Å (6 O)", "spin": 0.74}], "atoms_with_at_least_0.1_of_the_hole's_spin": [{"atom": "O", "its_metals_(and_how_many_O_each_has)": "Zn at 2.02 Å (5 O), Zn at 2.14 Å (5 O), In at 2.16 Å (6 O)", "spin": 0.74, "is_the_defect's_own_atom": true}, {"atom": "O", "its_metals_(and_how_many_O_each_has)": "Zn at 2.03 Å (4 O), In at 2.12 Å (6 O), Zn at 2.14 Å (5 O), In at 2.22 Å (5 O)", "spin": 0.11, "from_the_first_Å": 2.47, "is_the_defect's_own_atom": false}], "from_the_chosen_site_Å": 5.3, "from_the_other_charges'_forms_Å": {"0": 6.6, "−2": 0.3}, "film's_change": {"furthest_move": "O by 0.30 Å"}, "formation_energy_eV": {"HSE06, relaxed": 0.3}}}, {"charge": "−2", "starting_structures": "48", "it_is": "an oxide ion", "its_anions": [{"atom": "O", "its_metals_(and_how_many_O_each_has)": "Zn at 1.87 Å (4 O), Zn at 1.95 Å (5 O), In at 2.10 Å (6 O)", "Bader_charge_e": -1.29}], "from_the_chosen_site_Å": 5.0, "film's_change": {"furthest_move": "O by 0.74 Å", "move_over_0.5_Å": "1 O", "bonds_broken": "2 Zn–O", "bonds_made": "1 Zn–O"}, "atoms_within_3.5_Å_xyz": "O 0.00 0.00 0.00; Zn 0.57 -0.65 1.66; Zn -1.46 1.26 0.29; In 0.64 -1.62 -1.17; O 0.47 -2.53 0.75; O -0.74 2.18 -1.40; O -1.31 1.21 2.26; O 2.75 -0.46 -0.93; Ga -1.09 0.78 -2.62; O 0.04 -0.65 -2.88; Zn 1.22 2.54 -1.49; Ga 3.11 0.60 0.51; O 2.40 2.25 0.12; O 2.53 -0.16 2.10; O -3.40 0.62 0.37", "its_own_atoms'_wavenumbers_cm⁻¹": [596, 517, 208], "formation_energy_eV": {"r²SCAN": -0.59, "HSE06": -0.76, "DD-PBE0": -1.55, "HISS": -1.69, "HSE06, relaxed": -0.87}, "of_which_the_images'_correction_in_r²SCAN_eV": 0.47, "to_add_for_a_free_energy_eV": {"against": "0.2 bar of O₂", "100 °C": 0.38, "250 °C": 0.53}}], "between_the_charges'_forms_in_r²SCAN_Å": {"0 and −1": 6.6, "0 and −2": 6.3, "−1 and −2": 0.3}, "levels_from_the_conduction_edge_eV": {"(0/−2)": {"r²SCAN": -0.55, "HSE06": -0.72, "DD-PBE0": -1.11, "HISS": -1.13, "HSE06, relaxed": -0.78}, "(0/−1)": {"r²SCAN": -0.42, "HSE06": -0.31, "DD-PBE0": -0.69, "HISS": -0.67, "HSE06, relaxed": -0.39}, "(−1/−2)": {"r²SCAN": -0.68, "HSE06": -1.13, "DD-PBE0": -1.53, "HISS": -1.59, "HSE06, relaxed": -1.16}}, "those_levels_over_the_valence_edge_eV": {"(0/−2)": {"r²SCAN": 0.67, "HSE06": 1.66, "DD-PBE0": 2.18, "HISS": 2.14, "HSE06, relaxed": 1.66}, "(0/−1)": {"r²SCAN": 0.8, "HSE06": 2.07, "DD-PBE0": 2.6, "HISS": 2.6, "HSE06, relaxed": 2.05}, "(−1/−2)": {"r²SCAN": 0.54, "HSE06": 1.25, "DD-PBE0": 1.75, "HISS": 1.68, "HSE06, relaxed": 1.27}}, "correlation_energy_U,_the_second_electron's_level_less_the_first's_eV": {"r²SCAN": -0.26, "HSE06": -0.82, "DD-PBE0": -0.84, "HISS": -0.92, "HSE06, relaxed": -0.78}, "stablest_of_these_charges_at_the_conduction_edge,_before_any_hop": {"r²SCAN": "−2", "HSE06": "−2", "DD-PBE0": "−2", "HISS": "−2", "HSE06, relaxed": "−2"}, "those_methods_agree_on_it": true, "note_on_the_runs": "A run of rough relaxations has up to four, with the time of all and the steps of the longest.", "run_times": ["rough r²SCAN relaxations of a search, in our DFT code, 37 runs (156 to 157 atoms): 75 to 1,535 s each on 4 vCPUs (AMD EPYC, Intel Xeon).", "relaxations with a learned potential, and not DFT, 2 runs (157 atoms): 6 s each on one shared H100.", "r²SCAN relaxation and single point, in our DFT code, 3 runs (157 atoms): 128 to 269 s each on 8 vCPUs (AMD EPYC).", "single points in HSE06, DD-PBE0, HISS, with the search for lower states, in our DFT code, 3 runs (157 atoms): 38 to 130 s each on one H100.", "HSE06 relaxation and single point, in our DFT code, 4 runs (157 atoms): 22 to 61 s each on one H100.", "r²SCAN force constants by finite differences, in our DFT code, 3 runs (156 to 157 atoms): 147 to 330 s each on 8 vCPUs (AMD EPYC).", "the molecule O₂ in each method, in our DFT code (2 atoms): 50 s on one H200.", "rough r²SCAN relaxations of a search, in our DFT code (156 atoms): 44 s on 8 vCPUs (AMD EPYC).", "r²SCAN relaxation and single point, in our DFT code (156 atoms): 13 s on one H200.", "single points in HSE06, DD-PBE0, HISS, with the search for lower states, in our DFT code (156 atoms): 42 s on one H200.", "HSE06 relaxation and single point, in our DFT code (156 atoms): 19 s on one H200.", "single points in r²SCAN, HSE06, DD-PBE0, HISS, with the search for lower states, in our DFT code (156 atoms): 111 s on one H200.", "single points in HSE06, with the search for lower states, in our DFT code (156 atoms): 31 s on one H200."]}